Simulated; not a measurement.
{"formula": "RbI", "space_group": "Fm-3m", "property": "effective masses", "method": {"name": "r²SCAN+rVV10 without spin–orbit coupling or phonons, as the bare bands' conductivity masses, averaged over each edge's carriers at 300 K", "program": "The DFT code and BoltzTraP2 26.3.1", "known_error": "In our tests against HSE06 with spin–orbit coupling, r²SCAN's mean masses were 8% off for the electrons of 12 semiconductors and 13% off for the holes of nine, which were mostly too light."}, "notes": ["The distance to the next band is the least at one k-point, among the states within 0.1 eV of the edge.", "Spin–orbit coupling on its heavy atoms can change the masses markedly.", "Spin–orbit coupling splits a degenerate valence top, and in our tests on nine cubic crystals made the holes' density-of-states mass 1.8 times lighter.", "The remaining notes are on the crystal's structure and ground state.", "The gap of a halide in r²SCAN+rVV10 is typically 25 to 35% too narrow, by our tests.", "With spin–orbit coupling a gap in r²SCAN+rVV10 is usually too narrow, so it needn't be nearer the real one than the gap without."], "structure": {"cell": {"a": 7.302}, "sites": [["Rb", "4a", 0, 0, 0], ["I", "4b", 0.5, 0.5, 0.5]], "relaxed_in": "r²SCAN+rVV10", "starting_structure": "a measured one from the Crystallography Open Database"}, "values": {"electron_mass_mₑ": 0.35, "electron_density_of_states_mass_mₑ": 0.34, "effective_density_of_conduction_states_at_300_K_per_cm3": 4.9e+18, "conduction_bottom_at": "Γ", "distance_to_the_next_conduction_band_eV": 2.12, "hole_mass_mₑ": 2.4, "hole_density_of_states_mass_mₑ": 4.7, "effective_density_of_valence_states_at_300_K_per_cm3": 2.6e+20, "valence_top_at": "Γ", "distance_to_the_next_valence_band_eV": 0.0}, "measured": ["The measured electron mass is 0.365 mₑ, the bare band mass, the polaron's being 0.72 (quoted on the web site ucl.ac.uk).", "A mass that is measured cold, with few carriers, is for the band's edge, and in a polar crystal is raised by phonons, unless it has been corrected for that. A light band usually flattens away from its edge, so a mean over warm carriers is somewhat heavier."], "ground_state": {"method": "r²SCAN+rVV10", "program": "dft", "energy_above_hull_meV_per_atom": 0, "magnetic_order": "none"}, "notes_on_the_results": {"notes": ["Three bands meet at the valence top."]}, "run_times": {"this_property": ["r²SCAN+rVV10 single point with band energies, 4 runs (2 atoms, 5×5×5 k-mesh): from 4 s (bands at 31 k-points) to 9 s (bands at 72 k-points) on 4 vCPUs, summing to 24 s.", "r²SCAN+rVV10 single point with band energies (2 atoms, 5×5×5 k-mesh, bands at 320 k-points): 3 s on 16 vCPUs (Intel Xeon).", "r²SCAN+rVV10 single point with band energies (2 atoms, 5×5×5 k-mesh, bands at 320 k-points): 3 s on one H100 GPU.", "BoltzTraP2, band interpolation and Boltzmann transport (2 atoms, 4 bands, 118 irreducible k-points): 20 s on 4 vCPUs (Intel Xeon).", "Together these used 3.7 vCPU-minutes and 3 s of an H100."]}}